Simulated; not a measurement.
{"formula": "ZrSnTe3", "space_group": "Pnma", "property": "electric field gradients and quadrupole couplings", "method": {"name": "r²SCAN+rVV10", "program": "dft", "known_error": "In our tests on 74 crystals, 83 quadrupole couplings of various elements lay typically 10% from the measured ones, and within 25% four times in five, though small ones can be far off."}, "notes": ["The gradients are for atoms at rest. Vzz is the tensor's principal value of largest size. A coupling is the size of eQVzz/h, for the isotope's tabulated quadrupole moment Q (Stone, IAEA, INDC(NDS)-0833, 2021). A site's number counts its element's sites in the structure's order.", "Spin–orbit coupling is left out, which can move the gradients at and beside Sn and Te. In our tests it moved some heavy elements' by next to nothing, and Bi's in Bi₂Se₃ by over half.", "The remaining notes are on the crystal's structure and ground state.", "The ground state's band edges weren't searched for again with spin–orbit coupling, so its gap with that may be too wide. The ground state's two gaps alone don't show whether spin–orbit coupling has inverted the bands.", "With spin–orbit coupling a gap in r²SCAN+rVV10 is usually too narrow, unless the bands are inverted, so it needn't be nearer the real one than the gap without."], "caution": "The crystal's structure or ground state is in some doubt; see the notes after the results.", "values": {"sites": {"Zr": {"Vzz_1e21_V_per_m2": -3.37, "asymmetry": 0.3, "Vzz_axis": "at 49° to its shortest bond (to Te)", "isotope": "91Zr", "quadrupole_coupling_size_MHz": 14.3, "highest_NQR_line_MHz": 4.23}, "Sn": {"Vzz_1e21_V_per_m2": -7.18, "asymmetry": 0.67}, "Te1": {"Vzz_1e21_V_per_m2": -3.0, "asymmetry": 0.29}, "Te2": {"Vzz_1e21_V_per_m2": 21.5, "asymmetry": 0.12}, "Te3": {"Vzz_1e21_V_per_m2": -23.4, "asymmetry": 0.0}}}, "structure": {"cell": {"a": 10.41, "b": 4.1, "c": 15.469}, "sites": [["Zr", "4c", 0.1569, 0.25, 0.0465], ["Sn", "4c", 0.0573, 0.25, 0.6588], ["Te", "4c", 0.0151, 0.25, 0.8857], ["Te", "4c", 0.1693, 0.25, 0.4808], ["Te", "4c", 0.2647, 0.25, 0.2197]], "relaxed_in": "r²SCAN+rVV10", "starting_structure": "a guess, made by putting other elements into a known structure and scaling its cell"}, "ground_state": {"method": "r²SCAN+rVV10", "program": "dft", "energy_above_hull_meV_per_atom": 22, "magnetic_order": "none"}, "notes_on_the_results": {"notes": ["The remaining notes are on the crystal's structure and ground state.", "In r²SCAN+rVV10, a gap as narrow as this crystal's is often half the real one, or less."]}, "run_times": {"this_property": ["r²SCAN+rVV10 single point with electric field gradients (20 atoms, 60 k-points): 13 s on 16 vCPUs (AMD EPYC)."]}}